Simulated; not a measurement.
{"formula": "Sr2AlRhO6", "space_group": "Fm-3m", "property": "magnetic ground state among collinear orders", "method": {"name": "r²SCAN", "program": "dft", "known_error": "On oxides and halides that come out as metals without a U in our tests, it told rightly whether a magnet has a net moment or is an antiferromagnet in 25 of 44, and gave moments to 32 of 38 that have no magnetic order. Its competing phases and elements may have used any of our builds. Put on one zero, their energies agreed within 0.13 meV per atom in nine of ten, but about one magnetic run in fifty ended in another state."}, "notes": ["The moments are spins alone, and a site's is that within a sphere whose radius is about 0.4 of its atom's shortest bond. That holds only a third to three quarters of a 4d or 5d ion's spin.", "Without a U, r²SCAN can turn an insulating oxide or halide with moments into a metal.", "r²SCAN can give a metal moments that are too large, or that the real one lacks, and can choose the wrong order."], "caution": "Some of these results are doubtful; see the notes after them.", "structure": {"cell": {"a": 7.687}, "sites": [["Sr", "8c", 0.25, 0.25, 0.25], ["Al", "4a", 0, 0, 0], ["Rh", "4b", 0.5, 0.5, 0.5], ["O", "24e", 0.2461, 0, 0]], "relaxed_in": "r²SCAN", "starting_structure": "a calculated one from the Alexandria database"}, "values": {"magnetic_order": "antiferromagnetic", "kind_of_order_is_decided_in_this_method": true, "net_moment_μB_per_formula_unit": 0.0, "site_moments_μB": {"Rh": [0.74, -0.74], "O": [0.11, -0.11]}, "list_of_orders": [{"order": "parallel spins", "energy_meV_per_magnetic_atom": 0}, {"order": "spins opposed in 1/4 of the Rh–Rh pairs at 5.44 Å", "energy_meV_per_magnetic_atom": 2.2}, {"order": "the ground state's order (spins opposed in half of the Rh–Rh pairs at 5.44 Å)", "energy_meV_per_magnetic_atom": 6.0}, {"order": "spins opposed in 2/3 of the Rh–Rh pairs at 5.44 Å", "energy_meV_per_magnetic_atom": 44}]}, "ground_state": {"method": "r²SCAN", "program": "dft", "energy_above_hull_meV_per_atom": 0}, "notes_on_the_results": {"notes": ["By their coarse meshes of k-points, the list's energies can be several meV off.", "The crystal's relaxation began in space group I4/m with 10 atoms in the primitive cell, and ended within 0.03 Å of the higher symmetry of space group Fm-3m.", "Spins are opposed in half of the Rh–Rh pairs at 5.44 Å and in all at 7.69 Å. The spins form alternating (111) layers, 4.4 Å apart.", "This is the lowest state found from eight collinear starts. The list's distances and energies, per Rh, are from rougher runs with fewer k-points, on the structure relaxed from parallel spins. With the two compared states relaxed and with the full k-points, this state lies 12.5 meV per Rh below parallel spins. The list leaves out the state without moments, which lies at +115.", "This order ends lower than in the list, after a relaxation that shifts atoms by up to 0.04 Å.", "The ground state leaves out spin–orbit coupling, which is strong on Rh, and can change or remove the moments, and with them the order and any gap."]}}